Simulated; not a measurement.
{"formula": "LiEu2Al(CN2)4", "space_group": "C2/c", "property": "effective masses", "method": {"name": "r²SCAN without spin–orbit coupling or phonons, as the bare bands' conductivity masses, averaged over each edge's carriers at 300 K", "program": "The DFT code and BoltzTraP2 26.3.1", "known_error": "We have no test on magnets or on bands as narrow as its holes', whose masses depend strongly on the functional, and whose real carriers often hop as small polarons."}, "notes": ["A carrier's mass is the harmonic mean over directions.", "The distance to the next band is the least at one k-point, among the states within 0.1 eV of the edge.", "A density-of-states mass is that of one band with both spins which would hold as many carriers.", "Spin–orbit coupling on its heavy atoms can change the masses markedly.", "The moments are held in their order, which a real crystal may have lost at 300 K. Another order, even of nearly the same energy, can halve or double a heavy mass.", "Values are capped at 50 mₑ. A heavier mass is only rough, and the interpolation's noise can make it far too light.", "The calculated cell is nearly 2 copies of a smaller one. That folds the bands, so the next band can be the same one, brought from another wavevector.", "r²SCAN puts europium's filled 4f states too high, so the holes here may be theirs where a real crystal's aren't.", "The remaining notes are on the crystal's structure and ground state.", "r²SCAN can make the volume of a compound of divalent Eu 5% too small.", "r²SCAN puts europium's filled 4f states too high, so the real gap may be much wider than r²SCAN's.", "r²SCAN can choose the wrong magnetic order, or give one to a crystal that really has none."], "caution": "Some of these results are doubtful; see the notes after them.", "values": {"electron_mass_mₑ": 0.97, "electron_masses_by_direction_mₑ": {"along [101]": 0.49, "along [10−1]": 1.3, "along b": 3.8}, "electron_density_of_states_mass_mₑ": 0.75, "effective_density_of_conduction_states_at_300_K_per_cm3": 1.6e+19, "distance_to_the_next_conduction_band_of_its_spin_eV": 0.74, "distance_to_the_conduction_bottom_of_the_other_spin_eV": 0.3, "hole_mass_mₑ": 48, "hole_masses_by_direction_mₑ": {"along [101]": 18, "along b": "over 50", "along [10−1]": "over 50"}, "hole_density_of_states_mass_mₑ": 20, "effective_density_of_valence_states_at_300_K_per_cm3": 2.3e+21, "distance_to_the_next_valence_band_of_its_spin_eV": 0.0, "distance_to_the_valence_top_of_the_other_spin_eV": "over 3"}, "structure": {"cell": {"a": 7.188, "b": 19.816, "c": 7.189, "beta": 119.97}, "sites": [["Li", "4e", 0, 0.1304, 0.25], ["Eu", "4e", 0, 0.6272, 0.25], ["Eu", "4e", 0, 0.8728, 0.25], ["Al", "4e", 0, 0.3676, 0.25], ["C", "8f", 0.1261, 0.2511, 0.1239], ["C", "8f", 0.2348, 0.4787, 0.4833], ["N", "8f", 0.1208, 0.3139, 0.1285], ["N", "8f", 0.1345, 0.1904, 0.1162], ["N", "8f", 0.2211, 0.4156, 0.4704], ["N", "8f", 0.2471, 0.0389, 0.9993]], "relaxed_in": "r²SCAN", "starting_structure": "a calculated one from the Open Quantum Materials Database"}, "ground_state": {"method": "r²SCAN", "program": "dft", "energy_above_hull_meV_per_atom": 7, "magnetic_order": "ferromagnetic", "kind_of_order_is_decided_in_this_method": false}, "notes_on_the_results": {"notes": ["Holes: 17.5 mₑ along [101], 290 along b and 430 along [10−1], with a harmonic mean of 47.8. Their density-of-states mass, that of one band with both spins which would hold as many carriers as all their valleys do, is 20.1 mₑ. At the edge's own wavevector, the next band of its spin lies 0.04 eV lower. Among the states within 0.1 eV of the edge, that vertical distance falls to zero. The other spin's edge lies about 3.22 eV lower.", "The gap of these bands, 0.45 eV, is well under HSE06's, 2.31, so their edges may be other states than the real ones, or have other shapes.", "The interpolation failed our checks on a uniform k-mesh of 144 points, so these masses are from one of 375, with any finer points near the band edges.", "The remaining notes are on the crystal's structure and ground state.", "The magnetic order is undecided, since the lowest states are too close to rank with confidence.", "The gap depends on the order: in r²SCAN and on the same k-points, another state, with opposed spins and no net moment, has a gap that is 0.09 eV wider."]}, "run_times": {"this_property": ["r²SCAN single point with band energies, 13 runs (32 atoms, 96 k-points, spin-polarised): from 17 s (bands at 1 k-point) to 2.2 min (bands at 312 k-points) on 16 vCPUs, summing to 15 min.", "BoltzTraP2, band interpolation and Boltzmann transport, 2 runs (32 atoms, 30 bands): 13 s (437 irreducible k-points) and 21 s (1,126 irreducible k-points) on 4 vCPUs.", "Together these used 4.0 vCPU-hours."]}}